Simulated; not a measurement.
{"formula": "In2GaPuI6", "space_group": "R3", "property": "effective masses", "method": {"name": "r²SCAN+rVV10 without spin–orbit coupling or phonons, as the bare bands' conductivity masses, averaged over each edge's carriers at 300 K", "program": "The DFT code and BoltzTraP2 26.3.1", "known_error": "We have no test on magnets or on bands as narrow as its electrons', whose masses depend strongly on the functional, and whose real carriers often hop as small polarons."}, "notes": ["A carrier's mass is the harmonic mean over directions.", "The distance to the next band is the least at one k-point, among the states within 0.1 eV of the edge.", "The masses are averaged over magnetic domains.", "The moments are held in their order, which a real crystal may have lost at 300 K. Another order, even of nearly the same energy, can halve or double a heavy mass.", "In reality an actinide's 5f bands are much changed by spin–orbit coupling and by correlation, which are left out, so the figures for any edge that is made of them are only a rough guide.", "The remaining notes are on the crystal's structure and ground state.", "A partly filled 5f shell has several states in r²SCAN, and a calculation can end in one that is up to 0.1 eV per atom above the lowest, with another gap and another ranking of the magnetic orders.", "r²SCAN puts the filled 5f levels of plutonium too high and the empty ones too low, so the real gap may be much wider than r²SCAN's, as it was by 1.5 to 2 eV in our tests of three dioxides.", "r²SCAN+rVV10 can choose the wrong magnetic order, or give one to a crystal that really has none."], "caution": "Some of these results are doubtful; see the notes after them.", "values": {"electron_mass_mₑ": 9.9, "electron_masses_by_direction_mₑ": {"in the ab plane": 10, "along c": 9.2}, "electron_density_of_states_mass_mₑ": 7.8, "effective_density_of_conduction_states_at_300_K_per_cm3": 5.5e+20, "distance_to_the_next_conduction_band_of_its_spin_eV": 0.0, "hole_mass_mₑ": 1.1, "hole_masses_by_direction_mₑ": {"in the ab plane": 0.93, "along c": 2.0}, "hole_density_of_states_mass_mₑ": 1.0, "effective_density_of_valence_states_at_300_K_per_cm3": 2.6e+19, "distance_to_the_next_valence_band_of_its_spin_eV": 0.08}, "structure": {"cell": {"a": 8.482, "c": 20.75}, "sites": [["In", "3a", 0, 0, 0], ["In", "3a", 0, 0, 0.4879], ["Ga", "3a", 0, 0, 0.2031], ["Pu", "3a", 0, 0, 0.6969], ["I", "9b", 0.0001, 0.3951, 0.4429], ["I", "9b", 0.06, 0.6993, 0.273]], "relaxed_in": "r²SCAN+rVV10", "starting_structure": "a calculated one from the Alexandria database"}, "ground_state": {"method": "r²SCAN+rVV10", "program": "dft", "energy_above_hull_meV_per_atom": 79, "magnetic_order": "antiferromagnetic", "kind_of_order_is_decided_in_this_method": false}, "notes_on_the_results": {"notes": ["The gap of these bands, 0.82 eV, is well under HSE06's, 1.95, so their edges may be other states than the real ones, or have other shapes.", "The magnetic cell is twice as large as the crystal's primitive cell. That folds the bands, so the next band can be the same one, brought from another wavevector.", "The remaining notes are on the crystal's structure and ground state.", "The ground state's moments on plutonium are the spins alone, without the orbital moments that spin–orbit coupling brings. The real moments on plutonium, and their order, may be quite different, or they may vanish.", "The magnetic order is undecided, since the lowest states are too close to rank with confidence.", "The gap depends on the order: in r²SCAN+rVV10 and on the same k-points, another state, with a net moment of 5.0 μB per formula unit, has a gap that is 0.08 eV narrower.", "In its magnetic order, a distortion strains the crystal by up to 0.2% and shifts atoms by up to 0.02 Å, which is averaged out in the structure that is given.", "The ground state's band edges weren't searched for again with spin–orbit coupling, so its gap with that may be too wide."]}, "run_times": {"this_property": ["r²SCAN+rVV10 single point with band energies, 5 runs (20 atoms, 60 k-points, spin-polarised): from 12 min (bands at 36 k-points) to 40 min (bands at 320 k-points) on 16 vCPUs (Intel Xeon), summing to 2.5 h.", "BoltzTraP2, band interpolation and Boltzmann transport (20 atoms, 14 bands, 523 irreducible k-points): 6 s on 4 vCPUs (AMD EPYC).", "Together these used 39 vCPU-hours."]}}